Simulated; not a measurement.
{"material": "perovskite BaTiO₃ with 1 Mg for Ba in 8 formula units, stress-free", "wanted": "its permittivity, soft modes and gap, as a capacitor's dielectric", "series": ["perovskite BaTiO₃ with 1 M for Ba in 8 formula units, stress-free: M changes", "perovskite ATiO₃ with 1 Mg for A in 8 formula units, stress-free: A changes", "perovskite BaMO₃ with 1 Mg for Ba in 8 formula units, stress-free: M changes"], "method": "Plane-wave PAW DFT in VASP 6.6.1 (a patched build, r10), at 0 K and without spin, in a neutral periodic cell, Ba₇MgTi₈O₂₄. It has a cutoff of 600 eV, mostly the GW potentials, a correction for Pulay stress, and 8 k-points, moved a quarter of a step off Γ. The learned potential PET-MAD searched for distortions from 34 shaken starts, and PBEsol relaxed its lowest 2 minima and went on from the lowest. Each functional relaxed the atoms and the lattice itself, and went on downhill wherever a vibration at Γ was unstable, alone or with a strain, whose stiffness was taken from the learned potential. So only distortions with this cell's period were tried. Force constants are by central differences: along all 117 directions in PBEsol, and along the soft and polar ones (16 in r²SCAN+rVV10 and 16 in the LDA) in the others, with PBEsol's between the rest. Optical permittivities and Born charges are by perturbation theory, which VASP doesn't have for meta-GGAs. So each permittivity that is labelled r²SCAN+rVV10 has that functional's structure and forces, but PBEsol's optical part and Born charges on that structure. For fields of 1 MV/cm, the atoms are relaxed at fixed strain under the field's forces on their zero-field Born charges, with the symmetry that the field leaves. Gaps are on a finer mesh through Γ. A hybrid's is for the r²SCAN+rVV10 structure, as PBEsol's gap there plus the hybrid's change from it on a coarse mesh. The dielectric-dependent hybrid is PBE0 with its share of exact exchange set to 1 over PBEsol's mean optical permittivity there.", "definitions": "Permittivities are relative and at fixed strain, for one domain with classical ions at 0 K, and have no part from moving walls, hopping defects or carriers. a, b and c are the conventional axes of the ideal perovskite structure, as this cell deforms them. Where it shears them, values along a, b and c are along the three perpendicular directions that lie nearest to them. A mean is a third of the trace. A numerical range is for every force constant being 0.1 eV/Å² stiffer or softer, and a permittivity is given as over a value where a direction that carries a dipole is too flat to resolve. The permittivity between two fields is the change in electric displacement over the change in field, each applied to the relaxed cell. An axis's soft mode is the lowest transverse vibration that gives at least a tenth of the ions' permittivity along it, or else the one that gives most. Where several give about a tenth, a slight change in the forces can change which that is. A negative frequency is an imaginary one. A polar distortion is one that allows a polarisation which the ions on their ideal sites wouldn't, and may be only a dopant's off-centring. Shifts are from the nearest ideal sites, less the anions' mean shift. Their polarisation has no part from the electrons, and includes that of the atoms that move around a dopant or vacancy, which isn't ferroelectricity. Space groups hold within 0.012 Å, and coordinations are Hoppe's effective ones. A cell's framework is the bonds of the cations on Ti's sites, up to 1.3 times each one's mean length. The cell counts as its phase while it keeps most of the ideal framework's bonds, gains few others, and keeps roughly its shape, so it may be tilted, distorted, or rebuilt around a dopant.", "known_errors": ["Against measurements, where the first method is judged by marks that were set beforehand. In these checks alone, a cell with any polar distortion counts as having a 1/ε of 0, since none of the measured crystals is ferroelectric.", "1/ε of titanates and KTaO₃ at room temperature, in r²SCAN+rVV10, PBEsol and the LDA: 5 values are off by a mean 46%, 61% and 32%, or with signs −43%, −61% and −12% (mark 20%). That misses. Scored again afterwards, with each polar cell's own permittivity: 5 values are off by a mean 36%, 42% and 32%, or with signs −33%, −41% and −12%.", "1/ε of rutile, titanates and BaZrO₃ under 50 K, in r²SCAN+rVV10, PBEsol and the LDA: 6 values are off by a mean 32%, 49% and 31%, or with signs −27%, −49% and −2.7% (mark 20%). That misses.", "1/ε between undoped oxides or their axes, in r²SCAN+rVV10, PBEsol and the LDA: 20 changes are off by 23%, 24% and 26% of their mean size (mark 50%); the sign is right in 20, 20 and 20 of 20 (mark 80%). That passes. Scored again afterwards, with each polar cell's own permittivity: 20 changes are off by 24%, 26% and 26% of their mean size; the sign is right in 20, 19 and 20 of 20.", "1/ε with doping or alloying, in rutile, perovskites and MgO, where Al in rutile has only a sign, in r²SCAN+rVV10, PBEsol and the LDA: 7 changes are off by 132%, 122% and 136% of their mean size (mark 50%); the sign is right in 8, 5 and 7 of 10 (mark 80%). That misses. Scored again afterwards, with each polar cell's own permittivity: 7 changes are off by 62%, 72% and 63% of their mean size; the sign is right in 8, 6 and 7 of 10.", "Whether a crystal, alloy or strained film is ferroelectric when cold, in r²SCAN+rVV10, PBEsol and the LDA: it's right in 17, 15 and 17 of 19 (mark 80%). That passes.", "SrTiO₃'s permittivity between ±1 MV/cm at room temperature, from a fit that is probably extrapolated, and which of two directions in rutile a field lowers more, in r²SCAN+rVV10, PBEsol and the LDA: 1 value is off by 39%, 54% and 17%, or with signs 39%, 54% and 17% (mark 30%); the sign is right in 1, 1 and 1 of 1 (mark 100%). That misses.", "Undoped oxides' soft modes at room temperature, in r²SCAN+rVV10, PBEsol and the LDA: 11 values are off by a mean 17%, 27% and 15%, or with signs −14%, −27% and −9% (mark 15%). That misses.", "Undoped oxides' lattice constants at room temperature, in r²SCAN+rVV10, PBEsol and the LDA: 12 values are off by a mean 0.2%, 0.3% and 1.2%, or with signs −0.2%, −0.3% and −1.2% (mark 0.5%). That passes.", "Undoped oxides' optical permittivity, which for the first method is PBEsol's on its structure, in r²SCAN+rVV10, PBEsol and the LDA: 7 values are off by a mean 15%, 16% and 15%, or with signs 15%, 16% and 15% (mark 10%). That misses.", "Undoped oxides' gaps, mostly optical ones, in HSE06, the dielectric-dependent hybrid, r²SCAN+rVV10, PBEsol and the LDA: 18 values are off by a mean 8%, 6%, 29%, 42% and 40%, or with signs −2.6%, 3.0%, −29%, −42% and −40% (mark 10%); 11 changes are off by 38%, 20%, 38%, 48% and 43% of their mean size (mark 50%); the sign is right in 10, 11, 10, 9 and 10 of 11 (mark 80%). That passes.", "A ferroelectric cell's permittivity is that of one frozen domain. So a dopant or strain that makes it more polar can lower it here, and yet raise it at room temperature, by bringing the Curie point nearer. No such permittivity has a check against measurements.", "A finer k-mesh moved a soft mode's force constant by up to 0.1 eV/Å² in rutile, anatase and SrTiO₃, which is about 3% of a permittivity of 100, and 30% of one of 1,000. Equivalent axes can differ by as much. Four cases were repeated whole on finer meshes, which moved their gaps by under 1%.", "In the first 63 repeats in Quantum ESPRESSO, with other potentials, PBEsol's 1/ε differed by a median 3%. Soft crystals differed more: KTaO₃'s permittivity was about 330 here and 2,500 there, and BaO's 109 and 75.", "A doped cell is one arrangement, and not an average over them. So the arrangement, and the cell's shape, can decide the sign of a change, and of a trend with the share.", "The learned potential slightly favours polar forms. Of the first 135 cells that were searched again from another seed, two ended lower, by 1 and 4 meV per formula unit. "], "doubts": ["Some of these results are doubtful; see the notes after them."], "static_permittivity_along_a_b_c": {"r²SCAN+rVV10": [18.0, 174, 174], "PBEsol": [20.0, 183, 183], "LDA": [23.2, 158, 158]}, "mean_static_permittivity": {"r²SCAN+rVV10": 122, "PBEsol": 128, "LDA": 113}, "optical_permittivity_along_a_b_c": {"PBEsol on the r²SCAN+rVV10 structure": [5.24, 6.01, 6.01], "PBEsol": [5.31, 6.04, 6.04], "LDA": [5.59, 6.2, 6.2]}, "along c (the most polarisable axis in PBEsol)": {"static_permittivity's_numerical_range": {"r²SCAN+rVV10": [161, 189], "PBEsol": [169, 199], "LDA": [149, 168]}, "permittivity_between_fields_of_±1_MV_per_cm": {"r²SCAN+rVV10": 116, "PBEsol": 122, "LDA": 117}, "polarisation_gained_in_each_field_uC_per_cm2": {"r²SCAN+rVV10": [10.18, 10.18], "PBEsol": [10.75, 10.75], "LDA": [10.29, 10.29]}, "energy_stored_in_each_field_J_per_cm3": {"r²SCAN+rVV10": [4.36, 4.36], "PBEsol": [4.58, 4.58], "LDA": [4.52, 4.52]}}, "soft_mode_along_a_b_c_per_cm": {"r²SCAN+rVV10": [162, 86, 86], "PBEsol": [153, 85, 85], "LDA": [163, 99, 99]}, "its_share_of_the_ions'_permittivity": {"r²SCAN+rVV10": [0.22, 0.4, 0.4], "PBEsol": [0.21, 0.33, 0.33], "LDA": [0.14, 0.19, 0.19]}, "the_cell's_lowest_and_highest_optical_vibration_per_cm": {"PBEsol": [85, 786]}, "gap_eV": {"r²SCAN+rVV10": 2.16, "PBEsol": 1.79, "LDA": 1.78, "HSE06": 3.32, "dielectric-dependent hybrid": 3.36}, "dielectric-dependent_hybrid's_share_of_exact_exchange": 0.174, "space_group": {"r²SCAN+rVV10": "P4mm, with a polar distortion", "PBEsol": "P4mm, with a polar distortion", "LDA": "P4mm, with a polar distortion"}, "a_b_c_A": {"r²SCAN+rVV10": [4.137, 3.938, 3.938], "PBEsol": [4.113, 3.928, 3.928], "LDA": [4.022, 3.906, 3.906]}, "angles_deg": {"r²SCAN+rVV10": [90.0, 90.0, 90.0], "PBEsol": [90.0, 90.0, 90.0], "LDA": [90.0, 90.0, 90.0]}, "volume_per_formula_unit_A3": {"r²SCAN+rVV10": 64.15, "PBEsol": 63.47, "LDA": 61.36}, "mean_polar_shift_of_Ti_along_a_b_c_A": {"r²SCAN+rVV10": [-0.234, 0.0, 0.0], "PBEsol": [-0.226, 0.0, 0.0], "LDA": [-0.185, 0.0, 0.0]}, "polarisation_of_the_ions'_shifts_by_formal_charges_uC_per_cm2": {"r²SCAN+rVV10": 37.8, "PBEsol": 37.3, "LDA": 32.3}, "mean_angle_at_the_anions_that_join_octahedra_deg": {"r²SCAN+rVV10": 171.2, "PBEsol": 171.3, "LDA": 172.4}, "what_explains_them_in_r²SCAN+rVV10": {"by_element": {"Ba": {"mean_bond_A": 2.822, "shortest_bond_A": 2.705, "coordination": 11.6, "largest_shift_A": 0.26, "mean_PBEsol_born_charge_along_a_b_c_e": [2.88, 2.73, 2.73]}, "Mg": {"mean_bond_A": 2.06, "shortest_bond_A": 2.06, "coordination": 4.0, "largest_shift_A": 1.16, "mean_PBEsol_born_charge_along_a_b_c_e": [2.16, 2.24, 2.24]}, "Ti": {"mean_bond_A": 1.937, "shortest_bond_A": 1.793, "coordination": 5.0, "largest_shift_A": 0.28, "mean_PBEsol_born_charge_along_a_b_c_e": [5.06, 6.65, 6.65]}, "O": {"largest_shift_A": 0.11, "mean_PBEsol_born_charge_along_a_b_c_e": [-2.62, -3.1, -3.1]}}, "framework's_bonds": {"ideal": 48, "lost": 0, "new": 0}, "valence_edge": {"over_the_mean_potential_at_the_oxygen_cores_eV": 122.41, "elements'_shares": {"O": 0.99}}, "conduction_edge": {"over_the_mean_potential_at_the_oxygen_cores_eV": 124.57, "elements'_shares": {"Ti": 0.97}}}, "changes": {"from": "perovskite BaTiO₃, stress-free", "1000 over the mean static permittivity": {"r²SCAN+rVV10": -12.3, "PBEsol": -10.1, "LDA": -2.3, "methods_agree_on_the_sign": "yes"}, "the permittivity between fields of ±1 MV/cm along the most polarisable axis": {"r²SCAN+rVV10": 62.6, "PBEsol": 55.6, "LDA": -142.0, "methods_agree_on_the_sign": "no"}, "the gap, in eV": {"r²SCAN+rVV10": -0.59, "PBEsol": -0.53, "LDA": -0.35, "HSE06": -0.55, "dielectric-dependent hybrid": -0.52, "methods_agree_on_the_sign": "yes"}}, "r²SCAN+rVV10_structure": {"cell_A": [[8.275, 0.0, 0.0], [0.0, 7.875, 0.0], [0.0, 0.0, 7.875]], "fractional_positions": {"Ba": "0.9981 0.0000 0.0000; 0.0014 0.5000 0.0000; 0.9981 0.5000 0.5000; 0.4920 0.0000 0.0000; 0.4813 0.0000 0.5000; 0.4872 0.5000 0.0000; 0.4920 0.5000 0.5000", "Mg": "0.8721 0.0000 0.5000", "Ti": "0.2290 0.2461 0.2539; 0.2290 0.2461 0.7461; 0.2290 0.7539 0.2539; 0.2290 0.7539 0.7461; 0.7397 0.2517 0.2483; 0.7397 0.2517 0.7517; 0.7397 0.7483 0.2483; 0.7397 0.7483 0.7517", "O": "0.2544 0.2498 0.0000; 0.0123 0.2489 0.2511; 0.2603 0.0000 0.2469; 0.2603 0.2531 0.5000; 0.0123 0.2489 0.7489; 0.2603 0.0000 0.7531; 0.2544 0.7502 0.0000; 0.0123 0.7511 0.2511; 0.2544 0.5000 0.2502; 0.2603 0.7469 0.5000; 0.0123 0.7511 0.7489; 0.2544 0.5000 0.7498; 0.7589 0.2464 0.0000; 0.5216 0.2489 0.2511; 0.7683 0.0000 0.2623; 0.7683 0.2377 0.5000; 0.5216 0.2489 0.7489; 0.7683 0.0000 0.7377; 0.7589 0.7536 0.0000; 0.5216 0.7511 0.2511; 0.7589 0.5000 0.2536; 0.7683 0.7623 0.5000; 0.5216 0.7511 0.7489; 0.7589 0.5000 0.7464"}}, "notes_on_the_results": {"doubts": ["In r²SCAN+rVV10, PBEsol and the LDA the cell is polar, so its permittivity may be a frozen ferroelectric's, and far from that at room temperature."]}, "run_times": ["a search with the learned potential PET-MAD (40 atoms): 279 s on 16 vCPUs (AMD EPYC).", "PBEsol relaxation in VASP, 3 runs (40 atoms): 217 to 593 s each on 32 vCPUs (AMD EPYC, Intel Xeon).", "PBEsol forces on displaced atoms in VASP, 3 runs (40 atoms): 1,576 to 2,345 s each on 32 vCPUs (AMD EPYC, Intel Xeon).", "r²SCAN+rVV10 relaxation in VASP (40 atoms): 1,565 s on 32 vCPUs (AMD EPYC).", "PBEsol permittivity and Born charges by perturbation theory in VASP, 2 runs (40 atoms): 2,426 to 3,065 s each on 32 vCPUs (AMD EPYC, Intel Xeon).", "r²SCAN+rVV10 forces on displaced atoms in VASP, 2 runs (40 atoms): 1,483 to 1,561 s each on 32 vCPUs (AMD EPYC, Intel Xeon).", "r²SCAN+rVV10 relaxation under constant forces in VASP, 2 runs (40 atoms): 1,575 to 2,529 s each on 32 vCPUs (AMD EPYC).", "r²SCAN+rVV10 levels on a fine mesh in VASP (40 atoms): 1,124 s on 32 vCPUs (AMD EPYC).", "PBEsol relaxation under constant forces in VASP (40 atoms): 998 s on 32 vCPUs (Intel Xeon).", "PBEsol levels on a fine mesh in VASP, 2 runs (40 atoms): 436 to 1,195 s each on 32 vCPUs (Intel Xeon).", "LDA relaxation in VASP (40 atoms): 827 s on 32 vCPUs (AMD EPYC).", "LDA forces on displaced atoms in VASP (40 atoms): 1,708 s on 32 vCPUs (Intel Xeon).", "LDA permittivity and Born charges by perturbation theory in VASP (40 atoms): 2,129 s on 32 vCPUs (AMD EPYC).", "LDA relaxation under constant forces in VASP (40 atoms): 558 s on 32 vCPUs (AMD EPYC).", "LDA levels on a fine mesh in VASP (40 atoms): 1,074 s on 32 vCPUs (AMD EPYC).", "HSE06 single point in VASP (40 atoms): 868 s on 32 vCPUs (AMD EPYC).", "dielectric-dependent hybrid single point in VASP (40 atoms): 1,195 s on 32 vCPUs (AMD EPYC)."]}